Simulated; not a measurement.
{"material": "amorphous Hf₅₂Zr₃₁Si₁₇ oxide", "family": "optical oxide films and glasses", "design": {"base": "Hf", "second": "Si", "second_percent": 17, "third": "Zr", "third_percent": 31, "fourth": null, "fourth_percent": 0}, "nominal_atomic_percent": {"Hf": 17.33, "O": 66.67, "Si": 5.67, "Zr": 10.33}, "method": "One cell of this glass, which learned potentials quenched from the melt and DFT then relaxed. One cell's values scatter about the glass's. Springs kept the hot anions from pairing. So fast a quench leaves more disorder than a real glass has, and the composition may really crystallise or unmix. VASP then calculated the cells in r²SCAN+rVV10 at one k-point, without spin. A cell counts as relaxed if no force is over 0.15 eV/Å. A learned potential proposes how the ions follow a strain or a field, and directions in which it slides are pinned. That can leave one cell's modulus a fifth too high. The moduli are Voigt's averages, an upper bound. Neighbours are counted within 1.32 times the cation's usual distance to its three nearest anions, and their means are over the cations. The mean bond length averages each kind of bond's median. The formation energy is from the elements' crystals and molecules, whose runs had their own cutoff and k-meshes, with no correction. The electrons' responses are plain r²SCAN's. The spectrum is of independent electrons on a finer mesh, with the empty bands raised by HSE06's shift. Tauc's line is fitted where α is 30,000 to 200,000 per cm, and no gap is given where it ends well below the cells' lowest transitions. The index is at 633 nm, from ε∞ in a finite field, with that spectrum's dispersion.", "check_against_measurements": {"summary": "Against measurements on dense films and bulk glasses of oxides and oxynitrides, this method's mean error, and its root-mean-square error in a change, were: density 1% low and 5% (45 cases); Young's modulus 18% low and 21% (29 cases); index 1% high and 3% (34 cases); dielectric constant κ 3% low and 37% (76 cases); Tauc gap 13% low and 23% (31 cases, and 1 with no value). Over amorphous materials of all sorts, they were 1% high and 2% for 50 bond lengths, and 1% high and 13% for 53 coordination numbers. No formation energy or thermal conductivity was compared.", "properties": {"density": {"bar": "met", "least_change_taken_as_resolved": "12%"}, "Young's modulus": {"bar": "missed, with an error in a change of 21% (23% among films), against a bar of 11% and 64% for predicting no change", "least_change_taken_as_resolved": "26%"}, "refractive index": {"bar": "missed, with an error in a change of 4.1% among films, against a bar of 3.5% and 19% for predicting no change", "least_change_taken_as_resolved": "7%"}, "dielectric constant κ": {"bar": "missed, with an error in a change of 37% (45% among films), against a bar of 15% and 90% for predicting no change", "least_change_taken_as_resolved": "57%"}, "Tauc gap": {"bar": "missed, with an error in a change of 23%, against a bar of 9% and 39% for predicting no change", "least_change_taken_as_resolved": "26%"}, "mean bond length": {"bar": "missed, with an error in a change of 2.7% among films, against a bar of 2% and 22% for predicting no change", "least_change_taken_as_resolved": "4%"}, "mean coordination number": {"bar": "missed, with an error in a change of 13% (15% among films), against a bar of 10% and 69% for predicting no change", "least_change_taken_as_resolved": "17%"}}}, "known_limit": "In the comparison with measurements, five of nine films with much La or Zr had a calculated κ of 1.6 to 1.8 times the measured one, though two of LaLuO₃ had a third too little. So a rise in κ that comes from adding either may not be real.", "atoms_in_the_cell": {"Hf": 18, "O": 68, "Si": 5, "Zr": 11}, "density_g_per_cm3": 6.906, "youngs_modulus_gpa": 115.298, "mean_coordination": 6.029, "mean_bond_length_angstrom": 2.056, "formation_energy_ev_per_atom": -3.581, "static_dielectric_constant": 16.15, "refractive_index": 2.012, "tauc_gap_ev": 5.557, "bulk_modulus_gpa": 96.569, "shear_modulus_gpa": 44.311, "electronic_dielectric_constant": 3.933, "hse06_gap_between_levels_at_gamma_ev": 5.304, "failures": [], "structure_from_the_learned_potential": {"cubic_cell_side_angstrom": 10.984, "positions_angstrom": {"Hf": [[7.523, 2.81, 6.28], [5.489, 7.411, 0.06], [10.356, 2.332, 2.785], [3.598, 6.853, 3.004], [7.628, 5.148, 8.816], [0.535, 0.286, 10.495], [0.608, 8.471, 4.657], [1.126, 3.419, 0.114], [3.567, 8.891, 5.588], [6.784, 8.558, 2.98], [10.408, 2.505, 7.696], [10.65, 5.786, 2.656], [7.126, 1.732, 2.511], [2.011, 7.115, 0.34], [4.894, 4.403, 0.554], [3.6, 9.759, 9.537], [4.069, 10.113, 2.308], [8.661, 10.671, 8.365]], "O": [[8.413, 9.449, 4.463], [1.683, 10.149, 9.129], [8.55, 9.086, 2.006], [7.692, 9.294, 7.051], [3.835, 6.103, 0.979], [4.687, 8.463, 3.688], [6.031, 3.899, 7.662], [0.061, 1.653, 0.975], [3.172, 1.148, 2.503], [7.106, 0.798, 9.083], [4.685, 5.439, 4.061], [8.149, 4.663, 10.742], [7.148, 1.698, 4.553], [9.038, 5.564, 5.798], [8.732, 0.921, 6.769], [9.376, 6.228, 8.848], [7.838, 1.125, 0.785], [8.458, 5.721, 2.262], [5.744, 8.822, 9.476], [10.984, 4.013, 1.674], [3.087, 3.487, 0.927], [10.862, 9.686, 0.486], [10.188, 7.149, 4.063], [0.06, 3.569, 9.368], [1.673, 9.44, 6.156], [9.087, 0.627, 3.005], [9.552, 2.981, 5.7], [5.466, 9.669, 5.921], [5.96, 6.717, 2.054], [1.204, 2.152, 6.917], [5.73, 9.19, 1.174], [3.314, 3.993, 6.414], [5.984, 3.678, 2.077], [5.382, 0.79, 1.429], [10.915, 4.436, 4.164], [10.377, 8.38, 6.282], [10.884, 9.752, 3.375], [1.51, 6.409, 2.243], [10.044, 9.192, 8.71], [0.874, 1.47, 3.815], [3.556, 7.887, 10.257], [3.783, 9.122, 7.655], [0.077, 4.511, 6.989], [10.081, 6.517, 0.671], [3.133, 1.722, 5.15], [7.19, 7.09, 4.363], [2.991, 8.419, 1.808], [8.206, 9.767, 10.217], [5.069, 2.855, 10.343], [10.25, 0.897, 9.042], [8.518, 3.509, 8.028], [3.615, 1.766, 7.757], [1.354, 6.812, 7.562], [2.0, 1.733, 10.283], [6.176, 1.336, 6.73], [6.267, 10.51, 3.453], [8.486, 3.18, 2.866], [4.556, 7.078, 6.384], [7.043, 6.658, 7.401], [2.876, 10.341, 4.083], [1.627, 5.314, 10.428], [5.754, 5.628, 10.073], [2.4, 7.477, 4.551], [7.712, 7.233, 0.038], [0.648, 7.631, 9.887], [6.649, 4.311, 5.189], [3.044, 10.53, 0.499], [4.756, 0.406, 9.834]], "Si": [[8.519, 5.936, 0.639], [2.394, 0.976, 3.926], [9.321, 10.008, 3.121], [2.754, 2.44, 6.566], [10.208, 4.475, 5.614]], "Zr": [[6.776, 5.145, 3.352], [7.026, 10.854, 5.422], [6.652, 10.871, 10.886], [5.856, 8.337, 7.518], [8.609, 7.491, 5.81], [0.308, 5.643, 8.78], [9.662, 8.403, 10.606], [5.415, 1.954, 8.485], [3.705, 1.537, 0.448], [0.838, 8.671, 7.882], [4.911, 5.11, 6.109]]}}, "structure_relaxed_by_dft": {"cubic_cell_side_angstrom": 10.94, "positions_angstrom": {"Hf": [[7.522, 2.8, 6.267], [5.436, 7.4, 0.035], [10.275, 2.357, 2.82], [3.579, 6.803, 2.961], [7.59, 5.13, 8.771], [0.643, 0.239, 10.552], [0.615, 8.447, 4.62], [1.097, 3.419, 0.119], [3.565, 8.83, 5.551], [6.74, 8.506, 2.962], [10.372, 2.442, 7.684], [10.597, 5.769, 2.625], [7.026, 1.735, 2.534], [1.968, 7.13, 0.311], [4.871, 4.421, 0.562], [3.581, 9.768, 9.461], [4.018, 10.076, 2.285], [8.655, 10.662, 8.391]], "O": [[8.383, 9.396, 4.436], [1.664, 10.102, 9.05], [8.5, 9.077, 1.976], [7.665, 9.313, 7.041], [3.791, 6.113, 0.927], [4.665, 8.425, 3.642], [6.041, 3.871, 7.655], [0.127, 1.618, 1.042], [3.121, 1.141, 2.484], [7.102, 0.856, 9.109], [4.644, 5.402, 4.051], [8.062, 4.629, 10.71], [7.108, 1.689, 4.563], [9.023, 5.518, 5.747], [8.779, 0.97, 6.814], [9.342, 6.2, 8.809], [7.807, 1.157, 0.833], [8.429, 5.74, 2.255], [5.73, 8.824, 9.449], [10.839, 3.992, 1.638], [3.064, 3.509, 0.952], [10.92, 9.523, 0.482], [10.149, 7.123, 4.035], [0.04, 3.554, 9.344], [1.683, 9.397, 6.12], [9.03, 0.652, 3.032], [9.531, 2.94, 5.629], [5.47, 9.588, 5.839], [5.913, 6.646, 2.019], [1.214, 2.079, 6.917], [5.689, 9.158, 1.174], [3.325, 3.923, 6.492], [5.916, 3.632, 2.091], [5.334, 0.785, 1.444], [10.9, 4.396, 4.113], [10.321, 8.38, 6.225], [10.843, 9.732, 3.338], [1.498, 6.39, 2.207], [9.953, 9.115, 8.642], [0.839, 1.479, 3.83], [3.51, 7.899, 10.181], [3.824, 9.133, 7.597], [0.108, 4.445, 6.946], [10.046, 6.471, 0.638], [3.136, 1.73, 5.115], [7.149, 7.043, 4.34], [2.968, 8.4, 1.779], [8.201, 9.756, 10.222], [5.022, 2.882, 10.304], [10.267, 0.861, 9.084], [8.53, 3.527, 7.975], [3.629, 1.611, 7.721], [1.339, 6.778, 7.45], [2.004, 1.778, 10.215], [6.207, 1.297, 6.743], [6.249, 10.475, 3.427], [8.374, 3.236, 2.923], [4.55, 7.055, 6.365], [7.047, 6.644, 7.353], [2.841, 10.294, 4.061], [1.627, 5.3, 10.379], [5.708, 5.635, 9.994], [2.393, 7.437, 4.507], [7.671, 7.211, 0.024], [0.63, 7.566, 9.772], [6.614, 4.295, 5.194], [2.921, 10.534, 0.456], [4.759, 0.419, 9.841]], "Si": [[8.473, 5.911, 0.628], [2.36, 0.977, 3.916], [9.276, 9.984, 3.1], [2.764, 2.364, 6.576], [10.198, 4.429, 5.574]], "Zr": [[6.791, 5.068, 3.343], [7.008, 10.796, 5.405], [6.636, 10.839, 10.882], [5.853, 8.329, 7.489], [8.578, 7.445, 5.775], [0.326, 5.601, 8.718], [9.62, 8.342, 10.527], [5.411, 1.952, 8.471], [3.671, 1.577, 0.458], [0.803, 8.628, 7.824], [4.878, 5.085, 6.084]]}}, "run_times": ["melt and quench on the learned potential PET-MAD-S 1.6 (with VASP's single points, to correct its pressure), 6 runs (99 to 102 atoms): 5,488 to 7,656 s each on 4 vCPUs (Intel Xeon).", "r²SCAN+rVV10 relaxation in VASP, 6 runs (99 to 102 atoms): 289 to 756 s each on 16 vCPUs (AMD EPYC, Intel Xeon).", "r²SCAN response to a field in VASP, 4 runs (99 to 102 atoms): 1,697 to 3,050 s each on 16 vCPUs (AMD EPYC).", "r²SCAN+rVV10 force constants in VASP, 4 runs (99 to 102 atoms): 503 to 1,190 s each on 16 vCPUs (AMD EPYC, Intel Xeon).", "r²SCAN+rVV10 elastic constants in VASP, 6 runs (99 to 102 atoms): 886 to 1,419 s each on 16 vCPUs (AMD EPYC).", "HSE06 levels in VASP, 4 runs (99 to 102 atoms): 254 to 330 s each on 16 vCPUs (AMD EPYC).", "r²SCAN optical spectrum in VASP, 4 runs (99 to 102 atoms): 490 to 1,277 s each on 16 vCPUs (AMD EPYC, Intel Xeon)."]}